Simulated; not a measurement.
{"formula": "Fr2GeAs2", "space_group": "Ibam", "property": "electric field gradients and quadrupole couplings", "method": {"name": "r²SCAN+rVV10", "program": "dft", "known_error": "In our tests on 74 crystals, 83 quadrupole couplings of various elements lay typically 10% from the measured ones, and within 25% four times in five, though small ones can be far off."}, "notes": ["The gradients are for atoms at rest. Vzz is the tensor's principal value of largest size. A coupling is the size of eQVzz/h, for the isotope's tabulated quadrupole moment Q (Stone, IAEA, INDC(NDS)-0833, 2021).", "We haven't compared a gradient at Fr with measurement, so the known error doesn't cover it.", "The values leave out spin–orbit coupling.", "The remaining notes are on the crystal's structure and ground state.", "Nearly all the compounds of Fr from which the hull is built are copies of like elements' compounds, so a missing competing phase is likelier than usual."], "caution": "Some of these results are doubtful; see the notes after them.", "values": {"sites": {"Fr": {"Vzz_1e21_V_per_m2": 15.5, "asymmetry": 0.89}, "Ge": {"Vzz_1e21_V_per_m2": -0.96, "asymmetry": 0.57, "isotope": "73Ge", "quadrupole_coupling_size_MHz": 4.55, "highest_NQR_line_MHz": 0.739}, "As": {"Vzz_1e21_V_per_m2": -22.2, "asymmetry": 0.75, "Vzz_axis": "at 88° to its shortest bond (to Ge)", "isotope": "75As", "quadrupole_coupling_size_MHz": 167, "highest_NQR_line_MHz": 91.2}}}, "structure": {"cell": {"a": 7.68, "b": 14.795, "c": 6.63}, "sites": [["Fr", "8j", 0.1662, 0.3526, 0], ["Ge", "4a", 0, 0, 0.25], ["As", "8j", 0.1597, 0.0915, 0]], "relaxed_in": "r²SCAN+rVV10", "starting_structure": "a guess, made by putting other elements into another crystal's structure, with its cell estimated from like compounds, by learned potentials and a fit to DFT's volumes"}, "ground_state": {"method": "r²SCAN+rVV10", "program": "dft", "energy_above_hull_meV_per_atom": 0, "magnetic_order": "none"}, "notes_on_the_results": {"notes": ["By Löwdin's projections, As's p orbital along the axis of Vzz holds 1.69 electrons, and the two across it 1.18 each on average. These counts move charge from anions to cations, so they compare only between sites with like neighbours, and to about 0.03 electron. In our tests such counts followed large changes of a gradient, but not always those of about 10%.", "Where the asymmetry is near 1, Vzz's sign and axis say little.", "The remaining notes are on the crystal's structure and ground state.", "At its size, the gap in r²SCAN+rVV10 is typically 20 to 40% too narrow, by our tests, and can be under half the real one."]}, "run_times": {"this_property": ["r²SCAN+rVV10 single point with electric field gradients (10 atoms, 120 k-points): 69 s on 4 vCPUs (Intel Xeon).", "r²SCAN+rVV10 single point (10 atoms, 120 k-points): 1.8 min on 4 vCPUs (Intel Xeon).", "Together these used 12 vCPU-minutes."]}}